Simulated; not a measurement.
{"formula": "GaCr4S8", "space_group": "F-43m", "property": "surface energy and work function", "of": {"face": "(1 0 0)", "termination": "2 S, with Cr2S2 at 0.15 Å beneath it as cut"}, "method": {"name": "r²SCAN on a slab", "program": "dft", "known_error": "In our r²SCAN tests on four faces of Fe and Ni, work functions were 0.25 to 1.0 eV too low, and Fe's mean surface energy matched measurement; other magnets' are untested."}, "notes": ["The slab was started in the crystal's magnetic order, and no other was tried at the face.", "The surface stress is rough: in our test on one face of a metal, it went from 0.8 to 1.9 N/m with the mesh and the thickness.", "The moments are sizes, for each element's outermost atoms, however deep those lie. Each is within a sphere whose radius is about 0.4 of its atom's shortest bond, so a change in that bond at the face changes the value by that alone.", "The cut breaks 8.2 Cr–S (2.47 Å) bonds per nm², for the two new faces together.", "The slab is bare and stoichiometric. A learned potential (PET-OMat) chose its cut and starting positions, from which r²SCAN relaxed it. A reconstruction may have been missed, and no other thickness was tried.", "The remaining notes are on the crystal's structure and ground state.", "Without a U, r²SCAN can turn an insulating sulfide or selenide with moments into a metal, as r²SCAN did GaV₄S₈ in our tests, though most such metals had no gap in HSE06 either.", "r²SCAN can give a metal moments that are too large, or that the real one lacks, and can choose the wrong order."], "caution": "Some of these results are doubtful; see the notes after them.", "values": {"surface_energy_J_per_m2": 0.37, "work_function_eV": 5.72, "tensile_surface_stress_averaged_over_directions_N_per_m": 0.9, "outer_atoms_move_out_from_slab_middle_A": {"S": 0.06}, "moment_within_spheres_of_topmost_atoms_μB": {"Cr": 2.54}, "their_moment_within_spheres_in_the_crystal_μB": {"Cr": 2.64}}, "structure": {"cell": {"a": 9.879}, "sites": [["Ga", "4a", 0, 0, 0], ["Cr", "16e", 0.3825, 0.3825, 0.3825], ["S", "16e", 0.134, 0.134, 0.134], ["S", "16e", 0.6189, 0.6189, 0.6189]], "relaxed_in": "r²SCAN", "starting_structure": "a calculated one from the Materials Project", "slab": {"atoms": 39, "thickness_A": 14.8, "surface_cell": {"a": 6.99, "b": 6.99, "gamma": 90.0}}}, "ground_state": {"method": "r²SCAN", "program": "dft", "energy_above_hull_meV_per_atom": 13, "magnetic_order": "ferromagnetic"}, "notes_on_the_results": {"notes": ["The atoms of so soft a crystal can stay where the learned potential left them, with forces under the limit, so the outer atoms' moves are unsure.", "The remaining notes are on the crystal's structure and ground state.", "The ground state's Fermi level lies less than 0.1 eV below a gap of about 0.5 eV, with 1 hole between them for every 13 atoms."]}, "run_times": {"this_property": ["The learned potential PET-OMat, first guess at the structure, which DFT may not use (13 atoms): 10 s on 4 vCPUs (AMD EPYC).", "The learned potential PET-OMat, screening and relaxations of candidate slabs, 3 runs (at most 96 atoms): from 83 s (1 face) to 3.8 min (7 faces) on 16 vCPUs (AMD EPYC), summing to 6.9 min.", "r²SCAN relaxation in a fixed cell, 3 runs (spin-polarised, cell with vacuum, 5 steps): from 26 s (26 atoms, 36 k-points) to 2.0 min (52 atoms, 18 k-points) on 16 vCPUs (AMD EPYC), summing to 3.1 min.", "r²SCAN single point, 6 runs (spin-polarised): from 65 s (26 atoms, 64 k-points, cell with vacuum) to 4.3 min (52 atoms, 64 k-points, cell with vacuum) on 16 vCPUs, summing to 13 min.", "Together these used 6.1 vCPU-hours.", "These runs were for 3 cuts of its faces together."]}}